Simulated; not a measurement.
{"formula": "Rb2Ag2CaBr6", "space_group": "C2/m", "property": "relaxed structure and formation energy", "method": {"name": "r²SCAN+rVV10", "program": "dft"}, "notes": ["A learned potential took the relaxation's first steps, and DFT finished it. No distortion of lower symmetry was looked for, except any that an order of spins or orbitals brings, so the crystal may be unstable against one.", "The hull is built from a list of measured and predicted phases of these elements, in the same method. Most of those were relaxed by a learned potential and then loosely by DFT, which in a few left the potential's cell as it was.", "In our tests the cohesive energies of 22 transition metals missed by 0.4 eV per atom on average, and a compound carries its elements' errors in proportion.", "A label such as Br1 counts that element's sites, in the structure's order.", "The formation energy is relative to bcc Rb, fcc Ag, fcc Ca and solid Br₂.", "Our list of phases has no other structure of this formula, so none was compared.", "r²SCAN+rVV10 puts Cu's and Ag's filled d levels too high, so such a compound's gap is typically 1 to 2 eV too narrow, and can close."], "values": {"formation_energy_eV_per_atom": -1.464, "energy_above_hull_meV_per_atom": 68, "cohesive_energy_eV_per_atom": 3.2, "band_gap_eV": 2.99, "gap_is_direct": false, "least_direct_gap_eV": 3.1, "density_g_per_cm3": 4.08, "volume_Å3_per_atom": 33.51, "magnetic_order": "none", "dimensions_of_bonding": 3, "is_polar": false, "nearest_neighbours_Å": {"Ag–Br": 2.56, "Ca–Br": 2.86, "Rb–Br": 3.4}, "neighbours": {"Rb": "8 Br (5 at 3.40 to 3.47 and 3 at 4.05 to 4.20 Å) and 1 Ag at 3.92 Å [2 more Br at 4.79 Å]", "Ag": "5 Br (1 at 2.56, 2 at 2.66 and 2 at 3.44 Å) and 1 Ag at 2.80 Å", "Ca": "6 Br (4 at 2.86 and 2 at 2.88 Å) [CaBr₆ octahedron, angles 85 to 95°]", "Br1": "1 Ag at 2.56 Å, 1 Ca at 2.88 Å and 4 Rb (1 at 3.40, 2 at 4.05 and 1 at 4.20 Å)", "Br2": "2 Ag at 2.66 and 3.44 Å, 1 Ca at 2.86 Å and 2 Rb at 3.43 and 3.47 Å"}, "lowest_mixture_of_other_formulas": [{"formula": "RbCaBr3", "space_group": "Cmcm", "share_of_atoms": 0.455, "formation_energy_eV_per_atom": -2.219, "structure_is_by_analogy": true}, {"formula": "AgBr", "space_group": "Fm-3m", "share_of_atoms": 0.273, "formation_energy_eV_per_atom": -0.436, "structure_is_from": "the Materials Project"}, {"formula": "Rb2AgBr3", "space_group": "Pnma", "share_of_atoms": 0.273, "formation_energy_eV_per_atom": -1.481, "structure_is_from": "the Materials Project"}], "energy_above_that_mixture_meV_per_atom": 68}, "structure": {"cell": {"a": 14.554, "b": 7.717, "c": 7.579, "beta": 120}, "sites": [["Rb", "4i", 0.2458, 0, 0.6964], ["Ag", "4i", 0.4247, 0, 0.2917], ["Ca", "2a", 0, 0, 0], ["Br", "4i", 0.2218, 0, 0.1202], ["Br", "8j", 0.0577, 0.2526, 0.3148]], "relaxed_in": "r²SCAN+rVV10", "before_relaxation": {"source": "a calculated one from the Alexandria database", "space_group": "C2/m", "cell": {"a": 14.239, "b": 8.079, "c": 8.111, "beta": 119.88}, "sites": [["Rb", "4i", 0.2356, 0, 0.6927], ["Ag", "4i", 0.4395, 0, 0.2862], ["Ca", "2a", 0, 0, 0], ["Br", "4i", 0.2282, 0, 0.1098], ["Br", "8j", 0.0596, 0.2424, 0.3037]]}}, "notes_on_the_results": {"notes": ["Through its 5 Br, Ag shares a face with 1 Ag, and corners with 5 Ca. Through its 6 Br, Ca shares corners with 10 Ag. That count leaves out Rb.", "No moments survive from a start with parallel spins.", "The band gap is indirect, from the zone-boundary point k = (0, 0, 0.5) to Γ. The least direct gap lies at Γ. Here k is in the reciprocal axes of the conventional cell."], "on_the_method": {"known_error": "On compounds with a large volume per atom in our tests, it missed measured formation enthalpies by 0.06 eV per atom and volumes by 1.7% on average. Its competing phases and elements may have used any of our builds. Put on one zero, their energies agreed within 0.13 meV per atom in nine of ten, but about one magnetic run in fifty ended in another state."}}, "run_times": {"relaxation_and_ground_state": ["The learned potential PET-MAD, first guess at the structure, which DFT may not use (11 atoms): 11 s on 4 vCPUs (Intel Xeon).", "r²SCAN+rVV10 single point (11 atoms, 3×3×3 k-mesh, spin-polarised): 27 s on 4 vCPUs (Intel Xeon).", "r²SCAN+rVV10 single point (11 atoms, 120 k-points): 10 s on 16 vCPUs (Intel Xeon).", "r²SCAN+rVV10 relaxation (11 atoms, 3×3×3 k-mesh, 8 steps): 12 s on 16 vCPUs (Intel Xeon).", "r²SCAN+rVV10 single point with band energies (11 atoms, 3×3×3 k-mesh, bands at 66 k-points): 15 s on 16 vCPUs (Intel Xeon).", "r²SCAN+rVV10 single point with band energies (11 atoms, 3×3×3 k-mesh, bands at 21 k-points): 14 s on 4 vCPUs (Intel Xeon).", "Together these used 13 vCPU-minutes."]}}